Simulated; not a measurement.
{"formula": "Ni7SbP2", "space_group": "I4/mmm", "property": "optical response and colour of a metal", "method": {"name": "r²SCAN", "program": "dft", "known_error": "In our tests on 21 metals, its reflectance near 633 nm missed the measured one by 4 percentage points in the median, but by 19 to 28 in copper, TiN and AuAl₂, and in an earlier test by 38 in VN."}, "notes": ["The spectrum is that of independent particles, without local fields or spin–orbit coupling. The free electrons' damping isn't calculated, but taken as 0.1 eV. The transitions between bands are smeared by 0.1 eV, and their lifetimes, which would smooth peaks and dips, are left out.", "A reflectance is a flat surface's at normal incidence, and the colour is that of its mirror reflection in daylight. They and ε are means over polarisations. The film is free-standing and has that mean ε, and the sunlight is AM1.5G. The sphere is far smaller than the wavelength, and a value for a range is a mean over photon energy.", "The lowest plasmon is taken as the first energy at which ε₁ rises through zero with an ε₂ under 2, or under 5 if that zero is sharp. The strongest peak of energy loss can lie far higher. Over 8 eV ε₁ often grazes zero, so the plasmon can be many eV wide, and another zero could have counted. Its energy hasn't been tested against measurement."], "structure": {"cell": {"a": 3.694, "c": 17.633}, "sites": [["Ni", "2a", 0, 0, 0], ["Ni", "4d", 0, 0.5, 0.25], ["Ni", "8g", 0, 0.5, 0.1057], ["Sb", "2b", 0, 0, 0.5], ["P", "4e", 0, 0, 0.1753]], "relaxed_in": "r²SCAN", "starting_structure": "a calculated one from the Alexandria database"}, "values": {"unscreened_plasma_energy_of_free_electrons_eV": 4.41, "least_unscreened_plasma_energy_over_polarisations_eV": 2.84, "polarisation_of_plasmon_and_onset": "across c", "lowest_plasmon_eV": 21.26, "interband_onset_eV": null, "reflectance_percent": {"450 nm": 45, "550 nm": 51, "633 nm": 54, "650 nm": 54}, "permittivity_at_633_nm": {"ε1": -2.8, "ε2": 17}, "interband_ε2": {"0.5 eV": 59, "0.75 eV": 56, "1 eV": 23, "1.25 eV": 24, "1.5 eV": 21, "2 eV": 16, "3 eV": 10, "5 eV": 6.7}, "plasmonic_quality_−ε1/ε2_at_633_nm": 0.17, "colour_CIELAB": {"L*": 77, "a*": 0, "b*": 6, "C*": 6}, "sunlight_absorbed_by_an_opaque_piece_percent": 41, "daylight_through_a_10_nm_film_percent": 30, "width_of_hyperbolic_range_eV": 0.0, "absorption_of_a_small_sphere_in_water_um2_per_um3": {"400 to 700 nm": 20, "700 to 1350 nm": 6.3}, "mean_interband_ε2_from_800_to_2500_nm": 35}, "ground_state": {"method": "r²SCAN", "program": "dft", "energy_above_hull_meV_per_atom": 13, "magnetic_order": "none"}, "notes_on_the_results": {"notes": ["The free electrons' plasma energy is 4.41 eV (5.0 across c and 2.8 along c). The plasmon is given for light polarised across c, where the crystal conducts best. That polarisation's ε₁ first rises through zero at 2.86 eV, but with an ε₂ of 9.7 that is too damped to count as a plasmon. The lowest zero that is sharp, or has little loss, is the plasmon at 21.26 eV.", "For light polarised across c, the ε₂ of the transitions between bands is already over 1 at 0.3 eV, the lowest energy that is looked at, so no onset is given. A clear window, in which it stays under 1 just above the plasmon, is looked for only where the plasmon lies under 5 eV.", "At 633 nm, depending on the polarisation, it reflects 53% across c and 57% along c, a contrast of 4 points.", "The absorption of a small sphere of it in water has no strong, clear peak between 0.5 and 5 eV, but rises to 59 μm² per μm³ by 5 eV. The sphere's plasmon needs ε₁ near −3.5 and a small ε₂.", "From 0.33 eV to 0.68 eV, ε₁ is negative for one polarisation and positive for another, and that is the widest of several such stretches. But to count as hyperbolic it has to be larger in size than ε₂ in both, and no such range is 0.05 eV wide. Within that stretch it comes nearest at 0.56 eV, where ε is −86 + 52i across c and 44 + 95i along c."]}, "run_times": {"this_property": ["r²SCAN single point with independent-particle optics (10 atoms, 576 k-points, 155 bands, k·p interpolation between the k-points): 2.0 min on 4 vCPUs (AMD EPYC)."]}}